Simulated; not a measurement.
{"film": "amorphous GeSe", "guest": "Pd", "method": "Plane-wave PAW DFT in our DFT code, at Γ, in fixed periodic cells with one added atom of the guest. Many starts were proposed by a learned potential, and r²SCAN found every structure here, with a cutoff of 330 eV, coarse grids and a held total spin. Energies are single points at those structures, with a free spin and the program's search for lower electronic states, in r²SCAN, r²SCAN+rVV10 and PBEsol at 570 eV, and in HSE06 and DD-PBE0 at 510 eV. (The cutoffs are smooth, and the program's warnings quote their upper ends, 10% higher.) Another method may prefer another site, spin or path than r²SCAN's. DD-PBE0 is PBE0 with 1/ε∞ of exact exchange, here 0.11. A full shell with a wide gap was tested for a magnetic state only in r²SCAN. There is no spin–orbit coupling, and no thermal or zero-point term. A cell's highest filled and lowest empty Kohn–Sham levels are given where they lie at the guest, shifted for its images, which can put them outside the gap.", "cells": "The film is modelled by 6 periodic cells, with no surface, which were chosen from 10 for a low energy and a wide gap. First a learned NEP potential quenched them from the melt at a median rate of about 0.5 K/ps under 0.3 GPa, and the learned PET-MAD-S 1.6 annealed those. r²SCAN, in an earlier build of our DFT code, then aged each by keeping whichever of over 100 local disturbances lowered it, and r²SCAN+rVV10 relaxed it to zero stress. This record uses 2 of them.", "check_against_measurements": "We found no measured energy of solution or charge level to check these against. In As₂Se₃, cells with Cu, Ag or Au are stablest at −1 at mid-gap, while tracers of all three drift as about +1 in the real glass. In HSE06, +1 lies under 0.1 eV higher (4% of the gap or less). The guest's Bader charge is nearly the same at both, so the glass holds the two further electrons. Ten ions' bonds in silica, two silicate glasses and As₂Se₃ were a mean of 3.7% from those in X-ray absorption, and mostly too long, which missed our mark of 3%. The measured ions have compensating charges nearby, which these lack, and six are in a glass of another composition.", "known_errors": "Cells scatter by a median 0.14 eV, and in 10 trials another seed's first search moved the stablest energy by a mean of 0.15 eV (each about 6% of a typical one), and at worst by 0.65 eV. In cells four times as large, 9 energies at charge +1 moved by a mean of 0.02 eV (about 1%), 16 at +2 by 0.10 eV (2%), and 10 at higher charges by 0.25 eV (5%), and at worst by 0.53 eV. About a tenth of charged sites have a potential that is centred away from the guest, and can be further off. VASP's r²SCAN, at the same structures, differed from 21 energies of solution by a mean of 0.04 eV (1.5%). A search twice as hard found a site over 0.1 eV lower for 16 of 81 charges, and ended that much higher for 3. Real films have rarer and deeper sites, and other defects, than a few small cells do, and their density may differ.", "film_alone": {"atoms_in_a_cell": {"Ge": 52, "Se": 52}, "density_g_per_cm3": 4.72, "r²SCAN_permittivity_at_Γ_as_a_median_of_three_cells": {"static": 15.19, "optical": 8.98}, "gap_at_Γ_eV": {"r²SCAN": 0.98, "r²SCAN+rVV10": 0.97, "PBEsol": 0.78, "HSE06": 1.33, "DD-PBE0": 1.3}}, "definitions": "An energy of solution is that of moving one atom from its own crystal (fcc Pd, relaxed in each semilocal method on a dense mesh), or from the vacuum, to the lowest site found in a cell. Any electrons go to or from the middle of that method's gap. A real contact sets another Fermi level, and each eV higher adds the charge × 1 eV, so a negative energy needn't mean that the metal dissolves. A charge is the whole cell's, and needn't be the guest's oxidation state. Its images are corrected by Kumagai and Oba's scheme. Charges from −1 to +2 were tried. A learned potential relaxed over 100 starts in a cell, in its voids and its bonds, and at each charge r²SCAN relaxed the lowest few and some others. The guest replaces no atom, so a slow reaction with the film could end lower. A charge has values only if r²SCAN leaves no loose electron, hole or spin in the film in at least half of the cells, though the film's own bonds may take up or give a pair of electrons. A level under 0 or over the gap lies in a band. Two of the film's atoms count as bonded up to 0.33 Å over their covalent radii's sum, unless both are Si, Ge, B or P and they share two or more N, O or C neighbours. A bond is listed as broken or made only if their distance also changes by over 0.5 Å, and a metal's contacts with metals, Si or Ge aren't listed.", "stablest_charge_at_mid-gap": {"r²SCAN": "0", "r²SCAN+rVV10": "0", "PBEsol": "0", "HSE06": "0", "DD-PBE0": "0"}, "its_mean_energy_of_solution_eV": {"from_its_crystal": {"r²SCAN": -0.58, "r²SCAN+rVV10": -0.6, "PBEsol": -0.75}, "from_the_free_atom": {"r²SCAN": -4.67, "r²SCAN+rVV10": -5.05, "PBEsol": -5.2, "HSE06": -3.76, "DD-PBE0": -4.05}}, "references'_moments_μB": {"an_atom_of_its_crystal": {"r²SCAN": 0.4, "r²SCAN+rVV10": 0.4, "PBEsol": 0.2}}, "mean_charge_levels_over_the_valence_edge_eV": {"r²SCAN": {"+2/+1": 0.2, "+1/0": 0.28, "0/−1": 0.65}, "r²SCAN+rVV10": {"+2/+1": 0.2, "+1/0": 0.28, "0/−1": 0.64}, "PBEsol": {"+2/0": 0.15, "0/−1": 0.61}, "HSE06": {"+2/0": 0.37, "0/−1": 0.98}, "DD-PBE0": {"+2/0": 0.37, "0/−1": 0.92}}, "methods_agree_on": {"the_stablest_charge": true, "the_sign_from_its_crystal": true, "the_sign_from_the_free_atom": true}, "by_charge": {"−1": {"mean_from_its_crystal_eV": {"r²SCAN": -0.42, "r²SCAN+rVV10": -0.46, "PBEsol": -0.54}, "mean_from_the_free_atom_eV": {"r²SCAN": -4.51, "r²SCAN+rVV10": -4.9, "PBEsol": -4.98, "HSE06": -3.44, "DD-PBE0": -3.78}, "r²SCAN_lowest_sites": {"cell 1": {"from_its_crystal_eV": -0.49, "charge_correction_in_that_eV": 0.11, "film's_bonds_changed": {"broken": {"Ge–Se": 3, "Ge–Ge": 1}, "made": {"Ge–Se": 2}}, "neighbours_Å": "Ge 2.48, Ge 2.48, Ge 2.50, Se 2.53, Se 2.67, Se 2.68", "guest's_Bader_charge_e": -0.12, "cell's_moment_μB": 1.0, "guest's_Hirshfeld_moment_μB": 0.25, "atoms_within_3.6_Å_of_the_guest_xyz": "Ge 1.84 1.66 -0.02; Ge -1.59 1.87 -0.40; Ge -1.96 -1.51 0.33; Se 0.13 0.13 2.52; Se 0.18 -0.05 -2.67; Se 1.49 -2.21 -0.28"}, "cell 2": {"from_its_crystal_eV": -0.35, "charge_correction_in_that_eV": 0.08, "film's_bonds_changed": {"broken": {"Ge–Se": 2}, "made": {"Ge–Se": 1}}, "neighbours_Å": "Ge 2.37, Ge 2.50, Ge 2.56, Se 2.60, Se 2.65, Se 2.87", "guest's_Bader_charge_e": -0.2, "cell's_moment_μB": 1.0, "atoms_within_3.6_Å_of_the_guest_xyz": "Ge -0.08 1.63 -1.73; Ge 1.43 -0.95 -1.81; Ge 2.05 1.14 1.03; Se 0.09 -1.65 2.01; Se -1.41 1.70 1.47; Se -2.20 -1.39 -1.22"}}}, "0": {"mean_from_its_crystal_eV": {"r²SCAN": -0.58, "r²SCAN+rVV10": -0.6, "PBEsol": -0.75}, "mean_from_the_free_atom_eV": {"r²SCAN": -4.67, "r²SCAN+rVV10": -5.05, "PBEsol": -5.2, "HSE06": -3.76, "DD-PBE0": -4.05}, "r²SCAN_lowest_sites": {"cell 1": {"from_its_crystal_eV": -0.52, "film's_bonds_changed": {"broken": {"Ge–Ge": 2}, "made": {"Ge–Se": 1}}, "neighbours_Å": "Ge 2.39, Ge 2.47, Ge 2.48, Ge 2.51, Se 2.62", "guest's_Bader_charge_e": -0.32, "cell's_moment_μB": 0, "atoms_within_3.6_Å_of_the_guest_xyz": "Ge -0.93 1.78 1.30; Ge 2.13 1.13 -0.53; Ge 0.83 -2.33 -0.22; Ge -2.07 -1.01 0.98; Se -1.07 0.03 -2.39"}, "cell 2": {"from_its_crystal_eV": -0.63, "film's_bonds_changed": {"broken": {"Ge–Se": 2}, "made": {"Ge–Se": 1}}, "neighbours_Å": "Ge 2.37, Ge 2.50, Ge 2.58, Se 2.61, Se 2.64, Se 2.92", "guest's_Bader_charge_e": -0.2, "cell's_moment_μB": 0, "atoms_within_3.6_Å_of_the_guest_xyz": "Ge -0.07 1.60 -1.75; Ge 1.41 -0.97 -1.82; Ge 2.08 1.14 1.01; Se 0.05 -1.61 2.06; Se -1.40 1.71 1.45; Se -2.23 -1.42 -1.23"}}}, "+1": {"mean_from_its_crystal_eV": {"r²SCAN": -0.36, "r²SCAN+rVV10": -0.39, "PBEsol": -0.5}, "mean_from_the_free_atom_eV": {"r²SCAN": -4.46, "r²SCAN+rVV10": -4.83, "PBEsol": -4.94, "HSE06": -3.46, "DD-PBE0": -3.76}, "r²SCAN_lowest_sites": {"cell 1": {"from_its_crystal_eV": -0.2, "charge_correction_in_that_eV": 0.05, "film's_bonds_changed": {"broken": {"Ge–Ge": 1}}, "neighbours_Å": "Ge 2.48, Ge 2.49, Ge 2.51, Se 2.52, Se 2.69, Se 2.73", "guest's_Bader_charge_e": -0.11, "cell's_moment_μB": 1.0, "guest's_Hirshfeld_moment_μB": 0.23, "atoms_within_3.6_Å_of_the_guest_xyz": "Ge -1.55 1.89 -0.41; Ge -1.96 -1.49 0.35; Ge 1.93 1.60 0.07; Se 0.13 0.17 2.51; Se 0.28 -0.08 -2.68; Se 1.33 -2.35 -0.36"}, "cell 2": {"from_its_crystal_eV": -0.53, "charge_correction_in_that_eV": 0.05, "film's_bonds_changed": {"broken": {"Ge–Se": 2}, "made": {"Ge–Se": 1}}, "neighbours_Å": "Ge 2.38, Ge 2.52, Ge 2.54, Se 2.63, Se 2.68, Se 2.68", "guest's_Bader_charge_e": -0.16, "cell's_moment_μB": 1.0, "guest's_Hirshfeld_moment_μB": 0.11, "atoms_within_3.6_Å_of_the_guest_xyz": "Ge -0.06 1.67 -1.70; Ge 1.42 -0.97 -1.83; Ge 2.00 1.15 1.06; Se 0.07 -1.60 2.08; Se -1.37 1.75 1.49; Se -2.02 -1.33 -1.16"}}}, "+2": {"mean_from_its_crystal_eV": {"r²SCAN": -0.08, "r²SCAN+rVV10": -0.1, "PBEsol": -0.28}, "mean_from_the_free_atom_eV": {"r²SCAN": -4.17, "r²SCAN+rVV10": -4.55, "PBEsol": -4.72, "HSE06": -3.16, "DD-PBE0": -3.49}, "r²SCAN_lowest_sites": {"cell 1": {"from_its_crystal_eV": 0.16, "charge_correction_in_that_eV": 0.25, "film's_bonds_changed": {"broken": {"Ge–Ge": 1}}, "neighbours_Å": "Se 2.47, Ge 2.49, Ge 2.51, Ge 2.53, Se 2.61, Se 2.79", "guest's_Bader_charge_e": -0.08, "cell's_moment_μB": 0, "atoms_within_3.6_Å_of_the_guest_xyz": "Se 0.10 0.16 2.46; Ge -1.94 -1.52 0.34; Ge 1.98 1.53 0.14; Ge -1.60 1.92 -0.39; Se 0.29 -0.08 -2.60; Se 1.37 -2.41 -0.38; Ge -0.21 2.41 -2.66"}, "cell 2": {"from_its_crystal_eV": -0.31, "charge_correction_in_that_eV": 0.23, "film's_bonds_changed": {"broken": {"Ge–Se": 2}, "made": {"Ge–Se": 1}}, "neighbours_Å": "Ge 2.39, Ge 2.50, Ge 2.54, Se 2.59, Se 2.61, Se 2.69", "guest's_Bader_charge_e": -0.13, "cell's_moment_μB": 0, "atoms_within_3.6_Å_of_the_guest_xyz": "Ge -0.07 1.70 -1.68; Ge 1.93 1.14 1.10; Ge 1.42 -1.00 -1.85; Se -1.92 -1.29 -1.16; Se 0.06 -1.60 2.07; Se -1.36 1.78 1.49"}}}}, "doubts": ["Some of these results are doubtful; see the notes after them."], "notes_on_the_results": {"doubts": ["At charge −1 in cell 2, in PBEsol, an electron lies in the film, away from the guest.", "At charge −1 in cell 2, in r²SCAN, r²SCAN+rVV10, HSE06 and DD-PBE0, much of the spin lies in the film, away from the guest."]}, "run_times": ["the guest's starting places, by geometry alone, 2 runs: 10 s each on 4 vCPUs (AMD EPYC 9755).", "relaxations with a learned potential, and not DFT, 16 runs (105 atoms): 4 to 17 s each on one shared H100.", "relaxations at each charge, in r²SCAN at the searches' cutoff, in our DFT code, 2 runs (105 atoms): 205 to 217 s each on one H100.", "single points in r²SCAN, then r²SCAN+rVV10, then PBEsol, with the search for lower states, in our DFT code, 10 runs (104 to 105 atoms): 242 to 1,665 s each on 8 vCPUs (AMD EPYC, AMD EPYC 9755).", "single points in HSE06, then DD-PBE0, with the search for lower states, in our DFT code, 2 runs (104 atoms): 42 to 49 s each on one H200.", "relaxations at each charge, in r²SCAN at the searches' cutoff, in our DFT code (105 atoms): 2,027 s on 4 vCPUs (AMD EPYC 9755).", "single points in HSE06, then DD-PBE0, with the search for lower states, in our DFT code, 8 runs (105 atoms): 45 to 78 s each on one H100.", "relaxations of the film with the guest taken out, in r²SCAN at the searches' cutoff, in our DFT code, 2 runs (104 atoms): 1,389 to 1,550 s each on 4 vCPUs (AMD EPYC 9755).", "single points in r²SCAN, with the search for lower states, in our DFT code, 2 runs (104 atoms): 204 to 436 s each on 8 vCPUs (AMD EPYC 9755).", "the free atom in r²SCAN, in our DFT code (1 atoms): 465 s on 8 vCPUs (AMD EPYC).", "the free atom in r²SCAN+rVV10, in our DFT code (1 atoms): 400 s on 8 vCPUs (AMD EPYC).", "the free atom in PBEsol, in our DFT code (1 atoms): 123 s on 8 vCPUs (AMD EPYC).", "the free atom in HSE06, in our DFT code (1 atoms): 120 s on 8 vCPUs (AMD EPYC).", "the free atom in DD-PBE0, in our DFT code (1 atoms): 119 s on 8 vCPUs (AMD EPYC 9755).", "the guest's own crystal, relaxed in r²SCAN, in our DFT code (1 atoms): 10 s on 8 vCPUs (AMD EPYC).", "the guest's own crystal, relaxed in r²SCAN+rVV10, in our DFT code (1 atoms): 13 s on 8 vCPUs (AMD EPYC).", "the guest's own crystal, relaxed in PBEsol, in our DFT code (1 atoms): 11 s on 8 vCPUs (AMD EPYC)."]}